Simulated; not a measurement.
{"formula": "Zn3(PO4)2", "space_group": "P2_1/c", "property": "vacancy", "of": {"defect": "Zn vacancy", "site": ["Zn", "4e", 0.0419, 0.1386, 0.6187], "charge": 0}, "method": {"name": "r²SCAN supercell, relaxed in a fixed cell", "program": "dft", "known_error": "In 25 pure metals the vacancy's energy was 0.3 eV from the measured one on average and up to 1.1 eV off, and five vacancies other than O's in compounds with a gap were 0.2 to 1.1 eV too low; no alloy or metallic compound was checked, and of magnetic compounds only two oxides, whose O vacancies were 0.3 and 0.9 eV too high."}, "notes": ["It is in a supercell of 104 atoms that repeats every 11.3 Å.", "In the compound the chemical potential of Zn is at most its element's, and wherever it is lower, the vacancy costs less by as much.", "Only the neutral defect was calculated, though in a crystal with a gap a charged one may cost less.", "An element's sites are numbered in the order in which the structure lists them.", "The remaining notes are on the crystal's structure and ground state.", "The gap in r²SCAN is typically 20 to 30% too narrow, by our tests."], "caution": "Some of these results are doubtful; see the notes after them.", "values": {"formation_energy_with_its_atom_put_in_its_element_eV": 6.8, "the_same_with_no_atom_moved_eV": 7.23, "element_as": "hcp Zn (space group P6_3/mmc)", "change_of_net_moment_muB": 2.0}, "structure": {"cell": {"a": 5.042, "b": 8.426, "c": 8.656, "beta": 119.97}, "sites": [["Zn", "2a", 0, 0, 0], ["Zn", "4e", 0.0419, 0.1386, 0.6187], ["P", "4e", 0.3367, 0.6912, 0.3046], ["O", "4e", 0.184, 0.6425, 0.7487], ["O", "4e", 0.1923, 0.5794, 0.1411], ["O", "4e", 0.2753, 0.6315, 0.4503], ["O", "4e", 0.3167, 0.1976, 0.1261]], "relaxed_in": "r²SCAN", "starting_structure": "a calculated one from the Materials Project"}, "ground_state": {"method": "r²SCAN", "program": "dft", "energy_above_hull_meV_per_atom": 0, "magnetic_order": "none"}, "notes_on_the_results": {"notes": ["Of the sites that DFT relaxed, the cheapest is Zn2.", "Relaxing moves the nearest atoms: 4 O by 0.05 Å outwards on average. The only distance that shortens by 0.4 Å or more, to under 3.6 Å, is O–O, from 2.97 to 2.44 Å.", "The crystal's gap in r²SCAN is 4.30 eV, and the vacancy leaves 1.0 empty states in it, about 0.4 eV above the valence band, and 1.0 holes in the valence band or near it.", "Many real oxides, nitrides and halides trap a hole on one or two anions beside a cation's vacancy, and a functional without exact exchange tends to spread it. So such a vacancy's empty levels may lie much deeper in the gap, and nothing here shows that it is a shallow acceptor.", "A learned potential (PET-OMat) gave DFT its first guesses, and found no other low minimum by pushing the atoms around this vacancy. From the undistorted crystal, DFT reached the same energy. Eight further starting structures for DFT had a new bond between two of the vacancy's anions. Those gave no clearly lower form. Also relaxed: Zn1, 0.32 eV higher (its largest move is O's 0.32 Å); Zn2 from a starting structure with bonded anions, 1.04 eV higher (its largest move is O's 0.70 Å and its shortest new contact is O–O at 1.61 Å)."]}, "run_times": {"this_property": ["The learned potential PET-OMat, relaxations of a supercell with a vacancy (103 atoms, 2 defect positions): 3.8 min on 16 vCPUs (AMD EPYC).", "r²SCAN relaxation in a fixed cell, 24 runs (9 k-points): from 32 s (103 atoms, 6 steps) to 3.9 min (103 atoms, spin-polarised, 14 steps) on 16 vCPUs (AMD EPYC), summing to 43 min.", "r²SCAN single point, 50 runs: from 9 s (26 atoms, 72 k-points) to 2.1 min (103 atoms, 18 k-points, spin-polarised) on 16 vCPUs (AMD EPYC), summing to 64 min.", "r²SCAN single point (26 atoms, 36 k-points): 12 s on 4 vCPUs (AMD EPYC).", "Together these used 30 vCPU-hours.", "Its runs, timed or not, include those on the perfect crystal, but not any shared ones behind its element's energy."]}}